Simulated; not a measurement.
{"formula": "CuGaS2", "space_group": "I-42d", "property": "the elastic constants, and the bulk, shear and Young's moduli", "method": {"name": "small strains, starting from the crystal as relaxed in rev-vdW-DF2", "program": "VASP 6.6.1", "run_in": "rev-vdW-DF2", "as_run": ["VASP strained the relaxed crystal, in rev-vdW-DF2."], "in_general": "The cell is strained slightly along each independent direction, its atoms are relaxed, and the elastic constants are read from the stresses, in the ground state's own method and magnetic order. The moduli are Hill's means for a dense polycrystal at 0 K. They say how a perfect crystal gives at first, and nothing of when it yields or breaks. Our DFT code, VASP or ABINIT gives the forces and stresses, and our own scripts fit the constants to them. Outside our DFT code they also relax the atoms, and they correct VASP's stress for its cutoff."}, "notes": ["VASP strained the relaxed crystal, in rev-vdW-DF2."], "structure": {"cell": {"a": 5.345, "c": 10.581}, "sites": [["Cu", "4a", 0, 0, 0], ["Ga", "4b", 0, 0, 0.5], ["S", "8d", 0.2476, 0.25, 0.125]], "relaxed_in": "rev-vdW-DF2", "starting_structure": "a measured one from the Crystallography Open Database"}, "values": {"bulk_modulus_in_GPa": 79, "shear_modulus_in_GPa": 35, "Young's_modulus_in_GPa": 92}, "notes_on_the_results": {"notes": ["Elastic constants in GPa (atoms relaxed under strains of about 1%, x along a and y in the plane of a and b): C₁₁ = 108, C₁₂ = 64.2, C₁₃ = 65.3, C₃₃ = 109, C₄₄ = 48.7, C₆₆ = 49.0.", "A polycrystal, by Hill's mean: bulk modulus 79.3 GPa, shear modulus 35.2 GPa, Young's modulus 91.9 GPa, Poisson's ratio 0.31."]}, "run_times": {"this_calculation": ["The learned potential PET-OMat, finite-difference Hessian to precondition DFT's relaxation, 4 runs (8 atoms): 10 s each on 4 vCPUs (AMD EPYC), summing to 40 s.", "VASP, rev-vdW-DF2 relaxation in a fixed cell for the elastic constants, 4 runs (8 atoms, 392 k-points): from 2.1 min to 4.8 min (both of those: 2 steps) on 16 vCPUs, summing to 15 min.", "Together these used 4.2 vCPU-hours."]}}